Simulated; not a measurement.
{"formula": "Ti3SnO8", "space_group": "P2", "property": "Seebeck coefficient against doping and temperature", "of": {"carriers": "holes"}, "method": {"name": "Boltzmann equation at a constant relaxation time, on HSE06's bands with spin–orbit coupling, as our own script fitted them to its levels and r²SCAN's", "program": "The DFT code and BoltzTraP2 26.3.1"}, "notes": ["BoltzTraP2 interpolated the bands from 272 k-points that symmetry leaves distinct, and misses further points near the edges by about 1 meV.", "Each mass is that of one parabolic band with as many holes and the same conductivity or Seebeck coefficient.", "The values without an axis are for grains of all orientations side by side. In so low a symmetry the axes are the conductivity's principal ones, which are found anew at each doping and temperature.", "While one sign of carrier conducts, the coefficient depends on how the relaxation time changes with energy, and not on its length. The second set of values has scattering in proportion to the density of states, which in doped crystals missed measurements by more, nearly always falling short, and sometimes had the wrong sign.", "Doping only moves the Fermi level in the static crystal's bands, which is crude at 10²¹ per cm³. Phonon drag and polarons are left out, and whether the crystal can be so doped or so heated isn't calculated.", "The remaining notes are on the crystal's structure and ground state.", "The gap in r²SCAN is typically 20 to 30% too narrow, by our tests."], "caution": "Some of these results are doubtful; see the notes after them.", "values": {"net_doping_per_cm3": [1e+18, 1e+19, 1e+20, 1e+21], "seebeck_coefficient_microvolt_per_K": {"300 K": [669, 472, 284, 138], "600 K": [800, 602, 405, 219], "900 K": [858, 660, 462, 268]}, "seebeck_coefficient_with_scattering_by_density_of_states_microvolt_per_K": {"300 K": [555, 358, 171, 34], "600 K": [692, 494, 298, 121], "900 K": [772, 574, 376, 189]}, "seebeck_coefficient_by_axis_microvolt_per_K": {"best conducting": {"300 K": [655, 457, 270, 124], "600 K": [784, 586, 389, 204], "900 K": [842, 644, 446, 253]}, "second": {"300 K": [711, 513, 324, 162], "600 K": [831, 633, 435, 245], "900 K": [883, 684, 486, 291]}, "third": {"300 K": [693, 496, 309, 163], "600 K": [820, 622, 424, 235], "900 K": [873, 675, 477, 282]}}, "conductivity_over_relaxation_time_1e18_per_ohm_m_s": {"300 K": [0.011, 0.11, 1.0, 8.2], "600 K": [0.0063, 0.063, 0.62, 5.5], "900 K": [0.0045, 0.044, 0.44, 4.2]}, "conductivity_over_relaxation_time_by_axis_1e18_per_ohm_m_s": {"best conducting": {"300 K": [0.023, 0.23, 2.2, 16], "600 K": [0.012, 0.12, 1.1, 9.8], "900 K": [0.0077, 0.077, 0.76, 7.0]}, "second": {"300 K": [0.005, 0.05, 0.5, 4.8], "600 K": [0.0038, 0.038, 0.38, 3.6], "900 K": [0.0031, 0.031, 0.31, 3.0]}, "third": {"300 K": [0.0049, 0.048, 0.47, 4.2], "600 K": [0.0034, 0.034, 0.33, 3.1], "900 K": [0.0026, 0.026, 0.26, 2.5]}}, "fermi_level_below_the_valence_band_top_eV": {"300 K": [-0.13, -0.07, -0.01, 0.07], "600 K": [-0.35, -0.23, -0.11, 0.02], "900 K": [-0.59, -0.41, -0.24, -0.05]}, "conductivity_mass_in_electron_masses": {"300 K": [2.6, 2.6, 2.7, 3.4], "600 K": [4.5, 4.5, 4.6, 5.1], "900 K": [6.3, 6.3, 6.4, 6.8]}, "seebeck_mass_in_electron_masses": {"300 K": [3.9, 3.9, 4.2, 5.4], "600 K": [5.4, 5.4, 5.4, 5.6], "900 K": [5.6, 5.6, 5.6, 5.6]}, "highest_power_factor_over_relaxation_time_1e10_W_per_m_K2_s": {"300 K": 16, "600 K": 26, "900 K": 30}, "doping_at_that_power_factor_per_cm3": {"300 K": 1e+21, "600 K": 1e+21, "900 K": 1e+21}, "seebeck_coefficient_at_that_power_factor_microvolt_per_K": {"300 K": 138, "600 K": 219, "900 K": 268}, "gap_of_these_bands_eV": 4.01}, "structure": {"cell": {"a": 4.599, "b": 5.589, "c": 4.97, "beta": 90.49}, "sites": [["Ti", "1a", 0, 0, 0], ["Ti", "1b", 0, 0.658, 0.5], ["Ti", "1c", 0.5, 0.5131, 0], ["Sn", "1d", 0.5, 0.1578, 0.5], ["O", "2e", 0.2188, 0.9296, 0.6772], ["O", "2e", 0.2324, 0.7054, 0.175], ["O", "2e", 0.2651, 0.2091, 0.155], ["O", "2e", 0.2694, 0.4453, 0.6739]], "relaxed_in": "r²SCAN", "starting_structure": "a calculated one from the Alexandria database"}, "ground_state": {"method": "r²SCAN", "program": "dft", "energy_above_hull_meV_per_atom": 23, "magnetic_order": "none"}, "notes_on_the_results": {"notes": ["The bands are r²SCAN's, corrected by a fit to HSE06's own levels at 60 k-points. Near the edges the fit misses a point that is left out of it by about 8 meV, on average.", "The bands have a gap of 4.01 eV, against a gap of 2.85 eV in r²SCAN with spin–orbit coupling.", "Within 0.3 eV of their top, the valence bands have maxima at Γ (one valley), at a point near k = (0.06, 0.5, −0.24) (2 valleys, with one spin, 0.07 eV lower), at Γ (one valley, 0.08 eV lower) and at the zone-boundary point k = (0.5, 0, 0) (one valley, 0.22 eV lower). Here k is in the reciprocal axes of the conventional cell. Valleys with a barrier of under 15 meV between them count as one. Where the coupling parts the spins, a valley that is named for a point may lie beside it.", "The highest power factor is sought among the dopings of 10¹⁷ to 10²¹ per cm³ that give the coefficient the carriers' own sign, and leave the Fermi level within 0.5 eV of the gap. At 300, 600 and 900 K it is still rising at one of those limits."], "on_the_method": {"known_error": "In our only tests with gaps over 1 eV in r²SCAN, on three oxides and TiCoSb, whose gaps reach 2.2 eV, it fell short of all 14 measured coefficients, typically by a third."}}, "run_times": {"this_property": ["r²SCAN+SOC single point with band energies, 6 runs (12 atoms, 72 k-points): from 9 s (bands at 14 k-points) to 28 s (bands at 93 k-points) on 16 vCPUs (AMD EPYC), summing to 2.0 min.", "Gaussian-process model of a hybrid's correction to the bands, 4 runs: 2 to 6 s each on 4 vCPUs (Intel Xeon), summing to 16 s.", "HSE06+SOC single point with band energies, 3 runs (12 atoms, 36 k-points, light settings): from 99 s (bands at 14 k-points) to 2.1 min (bands at 18 k-points) on 16 vCPUs (AMD EPYC), summing to 5.5 min.", "BoltzTraP2, band interpolation and Boltzmann transport (12 atoms, 24 bands, 272 irreducible k-points): 11 s on 4 vCPUs (Intel Xeon).", "BoltzTraP2, band interpolation and search for valleys (12 atoms, 24 bands, 272 irreducible k-points): 4 s on 4 vCPUs (Intel Xeon).", "Together these used 2.0 vCPU-hours."]}}